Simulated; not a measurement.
{"formula": "AcBiO4", "space_group": "I4_1/a", "property": "effective masses", "method": {"name": "r²SCAN without spin–orbit coupling or phonons, as the bare bands' conductivity masses, averaged over each edge's carriers at 300 K", "program": "The DFT code and BoltzTraP2 26.3.1"}, "notes": ["A carrier's mass is the harmonic mean over directions.", "The distance to the next band is the least at one k-point, among the states within 0.1 eV of the edge.", "Spin–orbit coupling on its heavy atoms can change the masses markedly.", "Coordinates of k are in the reciprocal axes of the conventional cell.", "The remaining notes are on the crystal's structure and ground state.", "The gap in r²SCAN is typically 20 to 30% too narrow, by our tests."], "caution": "Some of these results are doubtful; see the notes after them.", "structure": {"origin_choice": 2, "cell": {"a": 5.661, "c": 12.091}, "sites": [["Bi", "4a", 0, 0.25, 0.125], ["Ac", "4b", 0, 0.25, 0.625], ["O", "16f", 0.1735, 0.0038, 0.2138]], "relaxed_in": "r²SCAN", "starting_structure": "a calculated one from the Open Quantum Materials Database"}, "values": {"electron_mass_mₑ": 0.42, "electron_masses_by_direction_mₑ": {"in the ab plane": 0.42, "along c": 0.41}, "electron_density_of_states_mass_mₑ": 0.4, "effective_density_of_conduction_states_at_300_K_per_cm3": 6.3e+18, "conduction_bottom_at": "Γ", "distance_to_the_next_conduction_band_eV": 1.32, "hole_mass_mₑ": 7.0, "hole_masses_by_direction_mₑ": {"in the ab plane": 8.2, "along c": 5.5}, "hole_density_of_states_mass_mₑ": 15, "effective_density_of_valence_states_at_300_K_per_cm3": 1.4e+21, "valence_top_at": "near k = (0.58, 0.08, 0)", "distance_to_the_next_valence_band_eV": 0.0}, "ground_state": {"method": "r²SCAN", "program": "dft", "energy_above_hull_meV_per_atom": 28, "magnetic_order": "none"}, "notes_on_the_results": {"notes": ["HSE06 puts the valence top at Γ, so the holes' masses may differ from these.", "The remaining notes are on the crystal's structure and ground state.", "The crystal lies 28 meV per atom above another structure of this formula, one built by analogy with a form of PrBiO₄, in space group P2_1/c."], "on_the_method": {"known_error": "We have no test on bands as narrow as its holes', whose masses depend strongly on the functional, and whose real carriers often hop as small polarons, while in our tests the electrons' masses of 12 semiconductors were 8% off HSE06's."}}, "run_times": {"this_property": ["r²SCAN single point with band energies, 3 runs (12 atoms, 4×4×4 k-mesh): from 14 s (bands at 1 k-point) to 23 s (bands at 44 k-points) on 4 vCPUs (Intel Xeon), summing to 56 s.", "r²SCAN single point with band energies, 4 runs (12 atoms, 4×4×4 k-mesh): from 12 s (bands at 270 k-points) to 22 s (bands at 320 k-points) on 16 vCPUs (Intel Xeon), summing to 72 s.", "BoltzTraP2, band interpolation and Boltzmann transport (12 atoms, 8 bands, 592 irreducible k-points): 19 s on 4 vCPUs (Intel Xeon).", "Together these used 24 vCPU-minutes."]}}